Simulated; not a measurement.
{"formula": "LaPd3Rh4O12", "space_group": "Im-3", "property": "electric field gradients and quadrupole couplings", "method": {"name": "r²SCAN", "program": "dft", "known_error": "In our tests on 74 crystals, none a known magnet or with a U, 83 quadrupole couplings lay typically 10% from the measured ones, but small ones can be far off, and in four salts with nearly degenerate d orbitals Fe's Mössbauer splittings were mostly 1.6 to 3 times too large."}, "notes": ["The gradients are for atoms at rest. Vzz is the tensor's principal value of largest size. A coupling is the size of eQVzz/h, for the isotope's tabulated quadrupole moment Q (Stone, IAEA, INDC(NDS)-0833, 2021).", "The gradients are those of the magnetic state, whose order, uneven filling of the orbitals or slight distortion can give a site a gradient or an asymmetry that the structure's symmetry forbids. Where it makes a site's atoms differ, the largest is given. An NQR line leaves out the hyperfine field of that order, which would split it.", "The remaining notes are on the crystal's structure and ground state.", "Without a U, r²SCAN can turn an insulating oxide or halide with moments into a metal.", "r²SCAN can give a metal moments that are too large, or that the real one lacks, and can choose the wrong order."], "caution": "Some of these results are doubtful; see the notes after them.", "structure": {"cell": {"a": 7.57}, "sites": [["La", "2a", 0, 0, 0], ["Pd", "6b", 0, 0.5, 0.5], ["Rh", "8c", 0.25, 0.25, 0.25], ["O", "24g", 0, 0.1737, 0.301]], "relaxed_in": "r²SCAN", "starting_structure": "a calculated one from the Alexandria database"}, "values": {"sites": {"La": {"Vzz_1e21_V_per_m2": 0.0}, "Pd": {"Vzz_1e21_V_per_m2": null}, "Rh": {"Vzz_1e21_V_per_m2": 4.09, "asymmetry": 0.0}, "O": {"Vzz_1e21_V_per_m2": -9.96, "asymmetry": 0.53, "Vzz_axis": "along ⟨110⟩", "isotope": "17O", "quadrupole_coupling_size_MHz": 6.17, "highest_NQR_line_MHz": 1.76}}}, "ground_state": {"method": "r²SCAN", "program": "dft", "energy_above_hull_meV_per_atom": 13, "magnetic_order": "ferromagnetic", "kind_of_order_is_decided_in_this_method": false}, "notes_on_the_results": {"notes": ["In 10²¹ V/m², Vzz comes out as −17.5 (asymmetry 0.43) at Pd. That isn't given as a value, since it's what is left of large parts that cancel, on which our codes have disagreed.", "By Löwdin's projections, O's p orbital along the axis of Vzz holds 1.76 electrons, and the two across it 1.56 each on average. These counts move charge from anions to cations, so they compare only between sites with like neighbours, and to about 0.03 electron. In our tests such counts followed large changes of a gradient, but not always those of about 10%.", "At Rh, a coarser mesh of k-points may change the gradient by up to a quarter, or by 0.04 × 10²¹ V/m² where it is small.", "The remaining notes are on the crystal's structure and ground state.", "The magnetic order is undecided, since the lowest states are too close to rank with confidence.", "The ground state's Fermi level lies about 0.8 eV below a gap of about 0.5 eV, with 3 holes between them for every 20 atoms."]}, "run_times": {"this_property": ["r²SCAN single point with electric field gradients, 2 runs (20 atoms, spin-polarised): 23 s (8×8×8 k-mesh) and 77 s (864 k-points) on 16 vCPUs (Intel Xeon).", "r²SCAN single point (20 atoms, 8×8×8 k-mesh, spin-polarised): 37 s on 16 vCPUs (Intel Xeon).", "Together these used 37 vCPU-minutes."]}}